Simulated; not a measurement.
{"formula": "In2RhS4", "space_group": "Imma", "property": "plasma frequency and Fermi velocity", "method": {"name": "r²SCAN", "program": "The DFT code and BoltzTraP2 26.3.1", "known_error": "In our tests on 28 metals, its plasma frequencies missed the measured ones by 13% in the median and were mostly too high, most of all in the magnets Fe and FeSn, at 1.7 and 2.6 times the measured."}, "notes": ["BoltzTraP2 interpolated the bands from 298 irreducible k-points. The sums over the Fermi surface are at 300 K, without spin–orbit coupling. The plasma frequency is Drude's, unscreened. All electrons are taken to have one mean free path λ, which isn't calculated. Correlations that make electrons heavier are left out."], "values": {"plasma_frequency_eV": 2.23, "rms_fermi_velocity_1e5_m_per_s": 3.72, "resistivity_times_mean_free_path_1e-16_ohm_m2": 39.4, "lowest_plasma_frequency_eV": 1.95, "highest_plasma_frequency_eV": 2.46, "resistivity_times_mean_free_path_along_best_axis_1e-16_ohm_m2": 31.4, "resistivity_times_mean_free_path_along_worst_axis_1e-16_ohm_m2": 48.1}, "structure": {"cell": {"a": 7.461, "b": 7.73, "c": 10.341}, "sites": [["In", "4a", 0, 0, 0], ["In", "4e", 0, 0.25, 0.638], ["Rh", "4c", 0.25, 0.25, 0.25], ["S", "8h", 0, 0.0483, 0.2485], ["S", "8i", 0.2376, 0.25, 0.0184]], "relaxed_in": "r²SCAN", "starting_structure": "a calculated one from the Alexandria database"}, "ground_state": {"method": "r²SCAN", "program": "dft", "energy_above_hull_meV_per_atom": 45, "magnetic_order": "none"}, "notes_on_the_results": {"notes": ["The plasma frequency is 2.46 eV along b, 2.24 along a and 1.95 along c, with a root mean square of 2.23. On their own k-mesh, these sums have 0.29 states per eV and atom at the Fermi level.", "The resistivity times λ is 31.4 × 10⁻¹⁶ Ω m² along b, 42.6 along a and 48.1 along c, with a harmonic mean of 39.4."]}, "run_times": {"this_property": ["r²SCAN single point with band energies, 5 runs (14 atoms, 144 k-points): from 11 s (bands at 54 k-points) to 26 s (bands at 298 k-points) on 16 vCPUs (AMD EPYC), summing to 1.7 min.", "BoltzTraP2, band interpolation and Boltzmann transport, 3 runs (14 atoms, 3 bands): from 3 s (54 irreducible k-points) to 3 s (298 irreducible k-points) on 4 vCPUs (AMD EPYC), summing to 9 s.", "Together these used 27 vCPU-minutes."]}}